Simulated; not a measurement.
{"formula": "YSc2Se3", "space_group": "Immm", "property": "relaxed structure and formation energy", "method": {"name": "r²SCAN", "program": "dft", "known_error": "On compounds other than oxides and halides in our tests, it missed measured formation enthalpies by 0.06 eV per atom and volumes by 1.6% on average. Its competing phases and elements may have used any of our builds. Put on one zero, their energies agreed within 0.13 meV per atom in nine of ten, but about one magnetic run in fifty ended in another state."}, "notes": ["A learned potential took the relaxation's first steps, and DFT finished it. No distortion of lower symmetry was looked for, except any that an order of spins or orbitals brings, so the crystal may be unstable against one.", "The hull is built from a list of measured and predicted phases of these elements, in the same method. Most of those were relaxed by a learned potential and then loosely by DFT, which in a few left the potential's cell as it was.", "In our tests the cohesive energies of 22 transition metals missed by 0.4 eV per atom on average, and a compound carries its elements' errors in proportion.", "The states at the Fermi level are averaged over about 0.1 eV.", "A label such as Se1 counts that element's sites, in the structure's order.", "The formation energy is relative to hcp Y (ferromagnetic in r²SCAN, unlike the real metal; the moments lower that metal by about 40 meV per Y atom), hcp Sc (ferromagnetic in r²SCAN, unlike the real metal; the moments lower that metal by about 40 meV per Sc atom) and trigonal Se.", "Our list of phases has no other structure of this formula, so none was compared."], "structure": {"cell": {"a": 3.947, "b": 5.57, "c": 11.784}, "sites": [["Y", "2a", 0, 0, 0], ["Sc", "4i", 0, 0, 0.3434], ["Se", "2d", 0.5, 0, 0.5], ["Se", "4j", 0.5, 0, 0.1769]], "relaxed_in": "r²SCAN", "before_relaxation": {"source": "a calculated one from the Alexandria database", "space_group": "Immm", "cell": {"a": 3.955, "b": 5.584, "c": 11.849}, "sites": [["Y", "2a", 0, 0, 0], ["Sc", "4i", 0, 0, 0.3438], ["Se", "2d", 0.5, 0, 0.5], ["Se", "4j", 0.5, 0, 0.1777]]}}, "values": {"formation_energy_eV_per_atom": -1.858, "energy_above_hull_meV_per_atom": 35, "cohesive_energy_eV_per_atom": 5.15, "band_gap_eV": 0.0, "states_at_fermi_level_per_eV_per_atom": 0.55, "unenhanced_sommerfeld_coefficient_mJ_per_K2_per_mol_of_atoms": 1.3, "density_g_per_cm3": 5.33, "volume_Å3_per_atom": 21.59, "magnetic_order": "none", "dimensions_of_bonding": 3, "is_polar": false, "nearest_neighbours_Å": {"Sc–Se": 2.7, "Y–Se": 2.79}, "neighbours": {"Y": "6 Se (2 at 2.79 and 4 at 2.87 Å) [YSe₆ octahedron, angles 87 to 93°]", "Sc": "6 Se (2 at 2.70, 2 at 2.78 and 2 at 2.80 Å) and 1 Sc at 3.69 Å [ScSe₆ octahedron, angles 87 to 94°]", "Se1": "4 Sc at 2.70 Å and 2 Y at 2.79 Å", "Se2": "4 Sc (2 at 2.78 and 2 at 2.80 Å) and 2 Y at 2.87 Å"}, "shortest_distances_of_other_pairs_Å": {"Y–Sc": 3.88, "Y–Y": 3.95}, "lowest_mixture_of_other_formulas": [{"formula": "ScSe", "space_group": "P6_3/mmc", "share_of_atoms": 0.667, "formation_energy_eV_per_atom": -1.836, "structure_is_by_analogy": true}, {"formula": "YSe", "space_group": "Fm-3m", "share_of_atoms": 0.333, "formation_energy_eV_per_atom": -2.008, "structure_is_from": "the Materials Project"}], "energy_above_that_mixture_meV_per_atom": 35}, "notes_on_the_results": {"notes": ["Through its 6 Se, Y shares edges with 2 Y and 10 Sc, and corners with 2 Y (Y–Se–Y 180°) and 4 Sc. Through its 6 Se, Sc shares edges with 5 Y and 7 Sc, and corners with 2 Y and 4 Sc (Sc–Se–Sc 170 to 180°).", "The ScSe in the mixture lies 33 meV per atom below a measured form, which is in space group Fm-3m (COD 1537916).", "No lower state came from starting with parallel or opposed spins. The first, coarse run had moments, which died in the relaxation."]}, "run_times": {"relaxation_and_ground_state": ["The learned potential PET-MAD, first guess at the structure, which DFT may not use (6 atoms): 12 s on 4 vCPUs (AMD EPYC).", "r²SCAN single point, 11 runs: from 7 s (6 atoms, 64 k-points, spin-polarised) to 24 s (12 atoms, 150 k-points, spin-polarised, light settings) on 4 vCPUs (AMD EPYC), summing to 2.3 min.", "r²SCAN single point, 2 runs (12 atoms, 150 k-points, spin-polarised, light settings): 12 to 17 s each on 16 vCPUs (AMD EPYC).", "r²SCAN relaxation, 3 runs (6 atoms): from 12 s (648 k-points, 5 steps) to 16 s (320 k-points, spin-polarised, 6 steps) on 16 vCPUs (AMD EPYC), summing to 43 s.", "r²SCAN single point with band energies (6 atoms, 360 k-points, bands at 249 k-points): 8 s on 16 vCPUs (AMD EPYC).", "Together these used 31 vCPU-minutes."]}}